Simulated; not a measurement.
{"formula": "BaTiS3", "space_group": "P2_1/m", "property": "Bader charges", "method": {"name": "r²SCAN+rVV10, with Bader's analysis of the density", "program": "our DFT code", "known_error": "In our tests on over 100 crystals, our DFT code's and VASP's mean charges of an element differed by 0.01 e in the median, and by about 0.3 e at most, in perchlorates, where our DFT code's match a calculation with all the electrons."}, "notes": ["A Bader charge is not an oxidation state: in a salt it's usually smaller, and in an alloy it also counts how the atoms share the space.", "Our own script averages the atoms' charges, and gives any maximum of the density on a bond between two like atoms of a non-metal or metalloid to those atoms.", "The remaining notes are on the crystal's structure and ground state.", "The gap in r²SCAN+rVV10 is typically 20 to 30% too narrow, by our tests."], "caution": "The crystal's structure or ground state is in some doubt; see the notes after the results.", "structure": {"cell": {"a": 6.195, "b": 6.494, "c": 6.13, "beta": 100.67}, "sites": [["Ba", "2e", 0.1512, 0.25, 0.3205], ["Ti", "2e", 0.5795, 0.25, 0.9421], ["S", "2e", 0.8876, 0.25, 0.8094], ["S", "4f", 0.3661, 0.5117, 0.7479]], "relaxed_in": "r²SCAN+rVV10", "starting_structure": "a calculated one from the Alexandria database"}, "values": {"mean_charges_e": {"Ba": 1.53, "Ti": 1.8, "S": -1.11}, "mean_basin_volumes_Å3": {"Ba": 26.5, "Ti": 9.4, "S": 28.4}}, "ground_state": {"method": "r²SCAN+rVV10", "program": "our DFT code", "energy_above_hull_meV_per_atom": 37, "magnetic_order": "none"}, "notes_on_the_results": {"notes": ["The remaining notes are on the crystal's structure and ground state.", "The crystal lies 37 meV per atom above another structure of this formula, one from Alexandria in space group Cc.", "Another structure of this formula, one from the Materials Project in space group P6_3/mmc, lies 26 meV per atom below the crystal."]}, "run_times": {"this_property": ["Our DFT code, r²SCAN+rVV10 single point with Bader charges (10 atoms, 150 k-points): 29 s on 4 vCPUs (AMD EPYC)."]}}